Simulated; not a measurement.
{"formula": "YNb2Ni9", "space_group": "R-3m", "property": "plasma frequency and Fermi velocity", "method": {"name": "r²SCAN", "program": "The DFT code and BoltzTraP2 26.3.1", "known_error": "In our tests on 28 metals, its plasma frequencies missed the measured ones by 13% in the median and were mostly too high, most of all in the magnets Fe and FeSn, at 1.7 and 2.6 times the measured."}, "notes": ["BoltzTraP2 interpolated the bands from 1030 irreducible k-points. The sums over the Fermi surface are at 300 K, without spin–orbit coupling. The plasma frequency is Drude's, unscreened. All electrons are taken to have one mean free path λ, which isn't calculated. Correlations that make electrons heavier are left out.", "These are the figures of the magnetic order that is given, and can change much with that order."], "caution": "The crystal's structure or ground state is in some doubt; see the notes after the results.", "structure": {"cell": {"a": 4.779, "c": 23.432}, "sites": [["Y", "3a", 0, 0, 0], ["Nb", "6c", 0, 0, 0.1425], ["Ni", "3b", 0, 0, 0.5], ["Ni", "6c", 0, 0, 0.3336], ["Ni", "18h", 0.1645, 0.8355, 0.2474]], "relaxed_in": "r²SCAN", "starting_structure": "a calculated one from the Alexandria database"}, "values": {"plasma_frequency_eV": 2.69, "rms_fermi_velocity_1e5_m_per_s": 1.93, "resistivity_times_mean_free_path_1e-16_ohm_m2": 14.7, "spin_polarisation_of_current_percent": 2}, "ground_state": {"method": "r²SCAN", "program": "dft", "energy_above_hull_meV_per_atom": 67, "magnetic_order": "ferromagnetic", "kind_of_order_is_decided_in_this_method": false}, "notes_on_the_results": {"notes": ["The resistivity times λ is 14.7 × 10⁻¹⁶ Ω m² in the ab plane and 14.8 along c, with a harmonic mean of 14.7.", "The mean plasma frequency is 1.92 eV for the majority spin and 1.89 eV for the minority spin, which add in squares. In these sums the two spins have 0.41 and 0.55 states per eV and atom, with root-mean-square velocities of 2.11 and 1.78 × 10⁵ m/s. With one relaxation time, the current's spin polarisation is 2%, in favour of the majority spin.", "The remaining notes are on the crystal's structure and ground state.", "The magnetic order is undecided, since the lowest states are too close to rank with confidence. DFT often gives a metal weak moments that the real one lacks, so this one's may not be real."]}, "run_times": {"this_property": ["r²SCAN single point with band energies, 10 runs (12 atoms, 784 k-points, spin-polarised): from 22 s (bands at 58 k-points) to 53 s (bands at 144 k-points) on 16 vCPUs, summing to 5.5 min.", "BoltzTraP2, band interpolation and Boltzmann transport, 4 runs (12 atoms): from 7 s (20 bands, 58 irreducible k-points) to 12 s (21 bands, 1,030 irreducible k-points) on 4 vCPUs (Intel Xeon), summing to 34 s.", "Together these used 90 vCPU-minutes."]}}